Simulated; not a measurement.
{"formula": "YHf2Ga2", "space_group": "P4/mbm", "property": "electric field gradients and quadrupole couplings", "method": {"name": "r²SCAN", "program": "dft", "known_error": "In our tests on 74 crystals, 83 quadrupole couplings of various elements lay typically 10% from the measured ones, and within 25% four times in five, though small ones can be far off."}, "notes": ["The gradients are for atoms at rest. Vzz is the tensor's principal value of largest size. A coupling is the size of eQVzz/h, for the isotope's tabulated quadrupole moment Q (Stone, IAEA, INDC(NDS)-0833, 2021).", "Spin–orbit coupling is left out, which can move the gradients at and beside Hf. In our tests it moved some heavy elements' by next to nothing, and Bi's in Bi₂Se₃ by over half."], "caution": "Some of these results are doubtful; see the notes after them.", "values": {"sites": {"Y": {"Vzz_1e21_V_per_m2": 7.33, "asymmetry": 0.0}, "Hf": {"Vzz_1e21_V_per_m2": -22.1, "asymmetry": 0.71, "isotope": "177Hf", "quadrupole_coupling_size_MHz": 1798, "highest_NQR_line_MHz": 364}, "Ga": {"Vzz_1e21_V_per_m2": 5.42, "asymmetry": 0.59, "Vzz_axis": "along c", "isotope": "69Ga", "quadrupole_coupling_size_MHz": 22.4, "highest_NQR_line_MHz": 11.8}}}, "structure": {"cell": {"a": 7.718, "c": 3.465}, "sites": [["Y", "2a", 0, 0, 0], ["Hf", "4h", 0.1766, 0.6766, 0.5], ["Ga", "4g", 0.3803, 0.8803, 0]], "relaxed_in": "r²SCAN", "starting_structure": "a guess, made by putting other elements into a known structure and scaling its cell"}, "ground_state": {"method": "r²SCAN", "program": "dft", "energy_above_hull_meV_per_atom": 169, "magnetic_order": "none"}, "notes_on_the_results": {"notes": ["By Löwdin's projections, Ga's p orbital along the axis of Vzz holds 0.78 electrons, and the two across it 0.88 each on average. These counts move charge from anions to cations, so they compare only between sites with like neighbours, and to about 0.03 electron. In our tests an imbalance of under 0.2 electron followed the gradient poorly.", "At Y and Hf, a coarser mesh of k-points may change the gradient by up to a quarter, or by 0.04 × 10²¹ V/m² where it is small."]}, "run_times": {"this_property": ["r²SCAN single point with electric field gradients (10 atoms, 1,944 k-points): 23 s on 16 vCPUs (AMD EPYC).", "r²SCAN single point with electric field gradients (10 atoms, 882 k-points): 35 s on 4 vCPUs (AMD EPYC).", "r²SCAN single point (10 atoms, 448 k-points): 32 s on 4 vCPUs (AMD EPYC).", "Together these used 11 vCPU-minutes."]}}